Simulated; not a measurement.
{"formula": "Ca2Co2Sn2C", "space_group": "C2/m", "property": "Bader charges", "method": {"name": "r²SCAN, with Bader's analysis of the density", "program": "our DFT code", "known_error": "In our tests on over 100 crystals, our DFT code's and VASP's mean charges of an element differed by 0.01 e in the median, and by about 0.3 e at most, in perchlorates, where our DFT code's match a calculation with all the electrons."}, "notes": ["A Bader charge is not an oxidation state: in a salt it's usually smaller, and in an alloy it also counts how the atoms share the space.", "Our own script averages the atoms' charges, and gives any maximum of the density on a bond between two like atoms of a non-metal or metalloid to those atoms.", "Electrons between the atoms, as in an electride, count as an atom's unless the density has a maximum there.", "The values leave out spin–orbit coupling.", "The remaining notes are on the crystal's structure and ground state.", "r²SCAN puts the magnetic metals Cr, Fe and Co too low in energy beside many of their compounds, so one that has been made can seem unstable, most of all where that element is among its competing phases.", "r²SCAN can give a metal moments that are too large, or that the real one lacks, and can choose the wrong order."], "structure": {"cell": {"a": 11.328, "b": 4.249, "c": 7.278, "beta": 129.07}, "sites": [["Ca", "4i", 0.4466, 0, 0.1726], ["Co", "4i", 0.1802, 0, 0.2688], ["Sn", "4i", 0.1678, 0, 0.6097], ["C", "2a", 0, 0, 0]], "relaxed_in": "r²SCAN", "starting_structure": "a calculated one from the Alexandria database"}, "values": {"mean_charges_e": {"Ca": 1.41, "Co": -0.27, "Sn": -0.57, "C": -1.14}, "mean_basin_volumes_Å3": {"Ca": 14.1, "Co": 16.7, "Sn": 29.7, "C": 15.1}}, "ground_state": {"method": "r²SCAN", "program": "our DFT code", "energy_above_hull_meV_per_atom": 147, "magnetic_order": "antiferromagnetic"}, "run_times": {"this_property": ["Our DFT code, r²SCAN single point with Bader charges (14 atoms, 336 k-points, spin-polarised): 34 s on 16 vCPUs (AMD EPYC)."]}}